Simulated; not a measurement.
{"formula": "C12H16Cl2O2", "space_group": "P2_1/c", "property": "electric field gradients and quadrupole couplings", "method": {"name": "r²SCAN+rVV10", "program": "dft", "known_error": "In our tests on 74 crystals, 83 quadrupole couplings of various elements lay typically 10% from the measured ones, and within 25% four times in five, though small ones can be far off."}, "notes": ["The gradients are for atoms at rest. Vzz is the tensor's principal value of largest size. A coupling is the size of eQVzz/h, for the isotope's tabulated quadrupole moment Q (Stone, IAEA, INDC(NDS)-0833, 2021). A site's number counts its element's sites in the structure's order.", "Our tests had no ²H. Where water or a CH₃, NH₃ or NH₄ group turns, a measured coupling is an average, and can be far smaller.", "The remaining notes are on the crystal's structure and ground state.", "In a crystal of molecules, the gap in r²SCAN+rVV10 was typically 35 to 45% narrower than by G₀W₀ in our tests."], "caution": "Some of these results are doubtful; see the notes after them.", "values": {"sites": {"C1": {"Vzz_1e21_V_per_m2": 4.28, "asymmetry": 0.11}, "C2": {"Vzz_1e21_V_per_m2": 5.17, "asymmetry": 0.13}, "C3": {"Vzz_1e21_V_per_m2": 0.84, "asymmetry": 0.76}, "C4": {"Vzz_1e21_V_per_m2": 2.12, "asymmetry": 0.19}, "C5": {"Vzz_1e21_V_per_m2": -3.28, "asymmetry": 0.38}, "C6": {"Vzz_1e21_V_per_m2": 2.08, "asymmetry": 0.22}, "H1": {"Vzz_1e21_V_per_m2": 2.71, "asymmetry": 0.06, "isotope": "2H", "quadrupole_coupling_size_MHz": 0.187, "highest_NQR_line_MHz": 0.143}, "H2": {"Vzz_1e21_V_per_m2": 2.63, "asymmetry": 0.08, "isotope": "2H", "quadrupole_coupling_size_MHz": 0.182, "highest_NQR_line_MHz": 0.14}, "H3": {"Vzz_1e21_V_per_m2": 2.62, "asymmetry": 0.07, "isotope": "2H", "quadrupole_coupling_size_MHz": 0.181, "highest_NQR_line_MHz": 0.139}, "H4": {"Vzz_1e21_V_per_m2": 2.76, "asymmetry": 0.06, "isotope": "2H", "quadrupole_coupling_size_MHz": 0.191, "highest_NQR_line_MHz": 0.146}, "H5": {"Vzz_1e21_V_per_m2": 2.86, "asymmetry": 0.09, "isotope": "2H", "quadrupole_coupling_size_MHz": 0.198, "highest_NQR_line_MHz": 0.153}, "H6": {"Vzz_1e21_V_per_m2": 2.68, "asymmetry": 0.03, "isotope": "2H", "quadrupole_coupling_size_MHz": 0.185, "highest_NQR_line_MHz": 0.141}, "H7": {"Vzz_1e21_V_per_m2": 2.73, "asymmetry": 0.04, "isotope": "2H", "quadrupole_coupling_size_MHz": 0.189, "highest_NQR_line_MHz": 0.143}, "H8": {"Vzz_1e21_V_per_m2": 2.91, "asymmetry": 0.08, "isotope": "2H", "quadrupole_coupling_size_MHz": 0.201, "highest_NQR_line_MHz": 0.155}, "O": {"Vzz_1e21_V_per_m2": 17.1, "asymmetry": 0.8, "isotope": "17O", "quadrupole_coupling_size_MHz": 10.6, "highest_NQR_line_MHz": 2.9}, "Cl": {"Vzz_1e21_V_per_m2": 33.0, "asymmetry": 0.03, "Vzz_axis": "towards a neighbouring C", "isotope": "35Cl", "quadrupole_coupling_size_MHz": 65.3, "highest_NQR_line_MHz": 32.6}}}, "structure": {"cell": {"a": 4.908, "b": 8.159, "c": 15.073, "beta": 94.56}, "sites": [["C", "4e", 0.0113, 0.2036, 0.4369], ["C", "4e", 0.0249, 0.5498, 0.2096], ["C", "4e", 0.1606, 0.1218, 0.3652], ["C", "4e", 0.3143, 0.6101, 0.4574], ["C", "4e", 0.3252, 0.591, 0.5498], ["C", "4e", 0.4892, 0.519, 0.4087], ["H", "4e", 0.0868, -0.0043, 0.2382], ["H", "4e", 0.1119, 0.6147, 0.0291], ["H", "4e", 0.1571, 0.2396, 0.9864], ["H", "4e", 0.1687, 0.6407, 0.2381], ["H", "4e", 0.1697, 0.6927, 0.4228], ["H", "4e", 0.2911, 0.2118, 0.3353], ["H", "4e", 0.296, 0.0276, 0.3957], ["H", "4e", 0.4821, 0.5309, 0.3369], ["O", "4e", 0.1655, 0.6748, 0.6042], ["Cl", "4e", 0.2327, 0.1155, 0.67]], "relaxed_in": "r²SCAN+rVV10", "starting_structure": "a measured one from the Crystallography Open Database"}, "ground_state": {"method": "r²SCAN+rVV10", "program": "dft", "energy_above_hull_meV_per_atom": 174, "magnetic_order": "none"}, "notes_on_the_results": {"notes": ["Among the atoms of Cl, Vzz lies along 2 different directions.", "By Löwdin's projections, Cl's p orbital along the axis of Vzz holds 1.32 electrons, and the two across it 1.96 each on average. These counts move charge from anions to cations, so they compare only between sites with like neighbours, and to about 0.03 electron. In our tests such counts followed large changes of a gradient, but not always those of about 10%.", "Where the asymmetry is near 1, Vzz's sign and axis say little."]}, "run_times": {"this_property": ["r²SCAN+rVV10 single point with electric field gradients (64 atoms, 72 k-points): 17 s on 16 vCPUs (AMD EPYC).", "r²SCAN+rVV10 single point (64 atoms, 72 k-points): 30 s on 16 vCPUs (AMD EPYC).", "Together these used 13 vCPU-minutes."]}}